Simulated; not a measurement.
{"formula": "CaZn5Ga7", "space_group": "Imm2", "property": "relaxed structure and formation energy", "method": {"name": "r²SCAN", "program": "dft", "known_error": "On alloys and other crystals with few anions or none in our tests, it missed measured formation enthalpies by 0.05 eV per atom and volumes by 1.5% on average. Its competing phases and elements may have used any of our builds. Put on one zero, their energies agreed within 0.13 meV per atom in nine of ten, but about one magnetic run in fifty ended in another state."}, "notes": ["A learned potential took the relaxation's first steps, and DFT finished it. No distortion of lower symmetry was looked for, except any that an order of spins or orbitals brings, so the crystal may be unstable against one.", "The hull is built from a list of measured and predicted phases of these elements, in the same method. Most of those were relaxed by a learned potential and then loosely by DFT, which in a few left the potential's cell as it was.", "The states at the Fermi level are averaged over about 0.1 eV.", "A label such as Zn1 counts that element's sites, in the structure's order.", "The formation energy is relative to fcc Ca, hcp Zn and α-Ga.", "Our list of phases has no other structure of this formula, so none was compared."], "values": {"formation_energy_eV_per_atom": -0.071, "energy_above_hull_meV_per_atom": 110, "cohesive_energy_eV_per_atom": 2.33, "band_gap_eV": 0.0, "states_at_fermi_level_per_eV_per_atom": 0.3, "unenhanced_sommerfeld_coefficient_mJ_per_K2_per_mol_of_atoms": 0.71, "density_g_per_cm3": 6.39, "volume_Å3_per_atom": 17.1, "magnetic_order": "none", "dimensions_of_bonding": 3, "is_polar": true, "nearest_neighbours_Å": {"Zn–Zn": 2.63, "Zn–Ga": 2.66, "Ga–Ga": 2.68, "Ca–Ga": 3.21}, "neighbours": {"Ca": "10 Ga at 3.21 to 3.33 Å and 10 Zn (2 at 3.35, 4 at 3.48 and 4 at 3.51 Å)", "Zn1": "4 Zn at 2.63 Å, 6 Ga (2 at 2.73, 2 at 2.89 and 2 at 2.93 Å) and 2 Ca at 3.35 Å [distorted icosahedron]", "Zn2": "3 Zn (1 at 2.63, 1 at 2.67 and 1 at 2.68 Å), 7 Ga at 2.66 to 2.84 Å and 2 Ca at 3.48 and 3.51 Å [icosahedron]", "Ga1": "9 Ga at 2.68 to 3.28 Å, 4 Zn at 2.84 Å and 1 Ca at 3.23 Å", "Ga2": "7 Ga (1 at 2.68, 2 at 3.02 and 4 at 3.29 Å), 6 Zn (4 at 2.77 and 2 at 2.93 Å) and 1 Ca at 3.21 Å", "Ga3": "4 Zn at 2.69 Å, 6 Ga (2 at 2.74, 2 at 2.91 and 2 at 2.95 Å) and 2 Ca at 3.33 Å [distorted icosahedron]", "Ga4": "5 Zn (2 at 2.66, 2 at 2.69 and 1 at 2.73 Å), 5 Ga (1 at 2.74, 3 at 2.99 and 1 at 3.02 Å) and 2 Ca at 3.26 Å", "Ga5": "8 Ga at 2.70 to 3.29 Å, 5 Zn (2 at 2.79, 2 at 2.82 and 1 at 2.89 Å) and 1 Ca at 3.21 Å"}, "lowest_mixture_of_other_formulas": [{"formula": "Ga", "share_of_atoms": 0.386}, {"formula": "Ca4Zn51", "space_group": "R-3", "share_of_atoms": 0.36, "formation_energy_eV_per_atom": -0.196, "structure_is_from": "the Materials Project"}, {"formula": "CaZnGa3", "space_group": "I-4m2", "share_of_atoms": 0.254, "formation_energy_eV_per_atom": -0.438, "structure_is_from": "Alexandria"}], "energy_above_that_mixture_meV_per_atom": 110}, "structure": {"cell": {"a": 5.344, "b": 9.123, "c": 9.122}, "sites": [["Ca", "2a", 0, 0, 0], ["Zn", "2b", 0, 0.5, 0.2793], ["Zn", "8e", 0.2503, 0.2464, 0.7491], ["Ga", "2a", 0, 0, 0.3538], ["Ga", "2a", 0, 0, 0.6478], ["Ga", "2b", 0, 0.5, 0.7172], ["Ga", "4d", 0, 0.2948, 0.4977], ["Ga", "4d", 0, 0.352, 0.9994]], "relaxed_in": "r²SCAN", "before_relaxation": {"source": "a calculated one from the Alexandria database", "space_group": "Imm2", "cell": {"a": 5.262, "b": 9.584, "c": 9.29}, "sites": [["Ca", "2a", 0, 0, 0], ["Zn", "2b", 0, 0.5, 0.2813], ["Zn", "8e", 0.2497, 0.2455, 0.7495], ["Ga", "2a", 0, 0, 0.3541], ["Ga", "2a", 0, 0, 0.6483], ["Ga", "2b", 0, 0.5, 0.7144], ["Ga", "4d", 0, 0.2972, 0.4984], ["Ga", "4d", 0, 0.3522, 0.999]]}}, "notes_on_the_results": {"notes": ["No lower state came from starting with parallel spins."]}, "run_times": {"relaxation_and_ground_state": ["The learned potential PET-MAD, first guess at the structure, which DFT may not use (13 atoms): 10 s on 4 vCPUs (AMD EPYC).", "r²SCAN single point, 4 runs (13 atoms): from 15 s (45 k-points, spin-polarised) to 35 s (160 k-points, spin-polarised, light settings) on 4 vCPUs, summing to 1.7 min.", "r²SCAN single point (13 atoms, 384 k-points): 15 s on 16 vCPUs (Intel Xeon).", "r²SCAN relaxation, 3 runs (13 atoms): from 20 s (160 k-points, 9 steps) to 27 s (180 k-points, 10 steps) on 16 vCPUs (AMD EPYC), summing to 71 s.", "r²SCAN single point with band energies (13 atoms, 180 k-points, bands at 195 k-points): 25 s on 16 vCPUs (AMD EPYC).", "Together these used 37 vCPU-minutes."]}}